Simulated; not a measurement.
{"formula": "LaYW2C3", "space_group": "Cm", "property": "optical response and colour of a metal", "method": {"name": "r²SCAN", "program": "dft", "known_error": "In our tests on 21 metals, its reflectance near 633 nm missed the measured one by 4 percentage points in the median, but by 19 to 28 in copper, TiN and AuAl₂, and in an earlier test by 38 in VN."}, "notes": ["The spectrum is that of independent particles, without local fields or spin–orbit coupling. The free electrons' damping isn't calculated, but taken as 0.1 eV. The transitions between bands are smeared by 0.1 eV, and their lifetimes, which would smooth peaks and dips, are left out.", "A reflectance is a flat surface's at normal incidence, and the colour is that of its mirror reflection in daylight. They and ε are means over polarisations. The film is free-standing and has that mean ε, and the sunlight is AM1.5G. The sphere is far smaller than the wavelength, and a value for a range is a mean over photon energy.", "r²SCAN misplaces the f levels of La, so the transitions from or to them are unreliable.", "The lowest plasmon is taken as the first energy at which ε₁ rises through zero with an ε₂ under 2, or under 5 if that zero is sharp. The strongest peak of energy loss can lie far higher. Over 8 eV ε₁ often grazes zero, so the plasmon can be many eV wide, and another zero could have counted. Its energy hasn't been tested against measurement."], "structure": {"cell": {"a": 12.2, "b": 3.381, "c": 5.889, "beta": 115.15}, "sites": [["La", "2a", 0, 0, 0], ["Y", "2a", 0.2146, 0, 0.6259], ["W", "2a", 0.4436, 0, 0.4787], ["W", "2a", 0.7605, 0, 0.1225], ["C", "2a", 0.3486, 0, 0.0762], ["C", "2a", 0.6057, 0, 0.7885], ["C", "2a", 0.8526, 0, 0.5283]], "relaxed_in": "r²SCAN", "starting_structure": "a calculated one from the Open Quantum Materials Database"}, "values": {"unscreened_plasma_energy_of_free_electrons_eV": 2.92, "least_unscreened_plasma_energy_over_polarisations_eV": 2.23, "polarisation_of_plasmon_and_onset": "in the direction in which the crystal conducts best", "lowest_plasmon_eV": 16.29, "interband_onset_eV": null, "reflectance_percent": {"450 nm": 40, "550 nm": 41, "633 nm": 49, "650 nm": 51}, "permittivity_at_633_nm": {"ε1": -1.3, "ε2": 14}, "interband_ε2": {"0.5 eV": 48, "0.75 eV": 37, "1 eV": 33, "1.25 eV": 30, "1.5 eV": 22, "2 eV": 13, "3 eV": 10, "5 eV": 8.8}, "plasmonic_quality_−ε1/ε2_at_633_nm": 0.1, "colour_CIELAB": {"L*": 71, "a*": 6, "b*": 3, "C*": 7}, "sunlight_absorbed_by_an_opaque_piece_percent": 49, "daylight_through_a_10_nm_film_percent": 38, "width_of_hyperbolic_range_eV": 0.0, "absorption_of_a_small_sphere_in_water_um2_per_um3": {"400 to 700 nm": 18, "700 to 1350 nm": 5.7}, "mean_interband_ε2_from_800_to_2500_nm": 33}, "ground_state": {"method": "r²SCAN", "program": "dft", "energy_above_hull_meV_per_atom": 44, "magnetic_order": "none"}, "notes_on_the_results": {"notes": ["The free electrons' plasma energy is 2.92 eV (3.3 at 48° from a, 3.1 along b and 2.2 at 23° from c). The plasmon is given for light polarised in the direction in which the crystal conducts best. That polarisation's ε₁ first rises through zero at 2.36 eV, but with an ε₂ of 11 that is too damped to count as a plasmon. The lowest zero that is sharp, or has little loss, is the plasmon at 16.29 eV.", "For light polarised in the direction in which the crystal conducts best, the ε₂ of the transitions between bands is already over 1 at 0.3 eV, the lowest energy that is looked at, so no onset is given. A clear window, in which it stays under 1 just above the plasmon, is looked for only where the plasmon lies under 5 eV.", "At 633 nm, by axis, ε is −4.4 + 15i at 48° from c, 0.08 + 13i along b and 0.32 + 13i at 23° from a. Depending on the polarisation, the reflectance runs from 46 to 55%, a contrast of 9 points.", "Between 0.5 and 5 eV, a small sphere of it in water absorbs with its most prominent peak at 2.32 eV, where its cross-section for each volume is 19 μm² per μm³ and ε is 1.3 + 7.4i for the polarisation that absorbs most. By 5 eV that cross-section has risen further, to 39. The sphere's plasmon needs ε₁ near −3.5 and a small ε₂.", "From 5.39 eV to 8 eV, the highest that is looked at, ε₁ is negative for one polarisation and positive for another, and that is the widest of several such stretches. But to count as hyperbolic it has to be larger in size than ε₂ in both, and no such range is 0.05 eV wide. Within that stretch it comes nearest at 6.04 eV, where ε is −2.7 + 8.8i along b and 2.4 + 7.9i at 18° from c."]}, "run_times": {"this_property": ["r²SCAN single point with independent-particle optics (7 atoms, 540 k-points, 270-point k-mesh for the optics, 93 bands, k·p interpolation between the k-points): 82 s on 4 vCPUs (AMD EPYC)."]}}